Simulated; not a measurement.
{"what": "The passage of one Cu atom through monolayer 1H-MoS₂ with one S vacancy in the upper face, at 6% biaxial tension.", "series": ["Metals through monolayer 1H-MoS₂ with one S vacancy in the upper face, at 6% biaxial tension (the metal changes)", "Cu through monolayer 1H-MoS₂ with one S vacancy in the upper face, under biaxial tension (the strain changes)"], "method": "Plane-wave PAW DFT in our DFT code, with a smooth cutoff about 450 eV, Gaussian smearing of 0.01 eV, a dipole correction and a search for lower electronic states at each minimum and top. Structures, and every value that names no other method, are from r²SCAN+rVV10 on Γ alone, at its own lattice constant. The values of HSE06+rVV10, rev-vdW-DF2, RPBE are single points at those structures, and not their own minima or saddles. HSE06's rVV10 has our DFT code's own fitted damping. RPBE has no dispersion. Each value under energies includes the change that r²SCAN+rVV10 gave on a Γ-centred 3×3 k-mesh. The periodic cell is neutral, with one guest, and the sheet free-standing, with no substrate, metal film or field. Energies are static, with no zero-point or thermal terms, and with collinear spin and no spin–orbit coupling.", "search": "The learned potential PET-MAD-S 1.6 proposed the structures: it dropped the atom on up to ten spots of each face (or of one, where they're alike) and put it at 16 random places in the sheet, all within 2.5 Å of the defect's middle, and relaxed 14 ways through, of which 2 had their minima relaxed in DFT. The minima and tops given here were then relaxed in r²SCAN+rVV10, with every atom free and the cell fixed, the tops by a climbing elastic band. The atom was also dropped into the widest channel in r²SCAN+rVV10 itself. The path is the lowest over all those hops, which may be joined through copies by symmetry. Hops that looked far lower than the highest weren't climbed. No path was tried on which the atom stays behind in place of one of the sheet's, so a lower route may exist.", "lab_check": "The barriers are unchecked, as we found no measured one for a metal's passage through a known opening. Against related measurements, mostly on supported sheets or bulk crystals, r²SCAN+rVV10 missed two of our marks. Taking a top under the free atom's energy plus 0.3 eV as passable, it gave 4 of 5 reported outcomes (3 of them inferred with DFT's help), but not the only one that was blocked, Au at bilayer silica. For K on graphene it gave a binding 46% (0.46 eV) stronger, and a height just over 7% lower, than those on graphite, against marks of 25% and 7%. It met our marks on 6 bond lengths in graphene's holes (1.2% off on average; 4 are EXAFS fits of N-doped carbon powders) and on adatoms' sites and magnetism (5 of 6 right, but not Co's site).", "known_errors": "The search can miss a lower path or minimum. A second one, with other random starts and twice the effort, moved 5 of 58 random cases' barriers by over 0.1 eV: one down by 0.4 eV (53%), and four up by 8 to 14%. Another learned potential led DFT to a barrier over 0.1 eV lower in 2 of 27 (by 4 to 5%), and to such a deeper minimum in 1 of 28 (by 7% of its binding). Cells about twice as large moved 10 barriers by 0.05 eV on average (1.5% of their mean, but 45% of the smallest), and their binding energies by up to 7%, though the cases that depend most on the k-mesh weren't among them. In 4 cases VASP, on the same structures, differed by up to 0.02 eV in the barrier (at most 8%) and up to 0.13 eV in the binding energy (29% of that one).", "definitions": "A minimum counts if the guest has pulled none of the sheet's atoms from its place and lies within 3.3 Å of the defect's axis, or else only where no other was found. A landing is the lowest such one that an atom dropped from that side relaxed into, which can lie within the sheet, or at which the proposed paths stopped at over 2.1 Å from the middle on that side, if the way from there has the same top. A barrier is the path's top over that landing, so it leaves out the energy to get away again afterwards. The binding energy is the free atom's and the empty sheet's, less that of the deepest minimum that counts, which needn't lie on the path. A height is over the sheet's middle plane, as that lies about the atom. The solid metal is fcc Cu.", "empty_sheet": {"cell": "Mo27S53", "unstrained_lattice_constant_A": 3.172, "faces_are_alike": false, "widest_straight_channel_radius_to_the_nuclei_A": 1.95, "cell_moment_muB": {"r²SCAN+rVV10": 2.0, "HSE06+rVV10": 2.0, "rev-vdW-DF2": 2.0, "RPBE": 2.0}, "highest_filled_and_lowest_empty_level_from_the_upper_vacuum_eV": {"r²SCAN+rVV10": [-5.76, -5.29], "HSE06+rVV10": [-6.08, -5.24]}, "about": "This is the lowest form that was found from starts near the plain cut. One whose atoms have hopped to other sites could be lower.", "largest_move_as_the_opening_relaxed_A": 0.72}, "free_atom_moment_muB": {"r²SCAN+rVV10": 1.0, "HSE06+rVV10": 1.0, "rev-vdW-DF2": 1.0, "RPBE": 1.0}, "outcome": "On the way from below the atom meets a trap, out of which it has to climb about 1.1 eV in r²SCAN+rVV10, more than the barrier from that side.", "energies": {"barrier_from_above_eV": {"r²SCAN+rVV10": 1.12, "HSE06+rVV10": 0.51, "rev-vdW-DF2": 1.59, "RPBE": 1.89}, "barrier_from_below_eV": {"r²SCAN+rVV10": 0.43, "HSE06+rVV10": 0.05, "rev-vdW-DF2": 0.5, "RPBE": 0.91}, "binding_energy_eV": {"r²SCAN+rVV10": 3.62, "HSE06+rVV10": 3.07, "rev-vdW-DF2": 3.57, "RPBE": 2.96}, "top_over_the_free_atom_eV": {"r²SCAN+rVV10": -2.49, "HSE06+rVV10": -2.56, "rev-vdW-DF2": -1.98, "RPBE": -1.07}, "deepest_minimum_over_the_solid_metal_eV": {"r²SCAN+rVV10": 0.52}, "top_over_the_solid_metal_eV": {"r²SCAN+rVV10": 1.64}, "deepest_minimum_over_an_adatom_on_the_perfect_sheet_eV": {"r²SCAN+rVV10": -1.06, "HSE06+rVV10": -0.7, "rev-vdW-DF2": -1.61, "RPBE": -1.59}, "top_over_an_adatom_on_the_perfect_sheet_eV": {"r²SCAN+rVV10": 0.06, "HSE06+rVV10": -0.19, "rev-vdW-DF2": -0.02, "RPBE": 0.3}}, "agreement": {"barrier_from_above": "The 4 functionals span 1.38 eV (123% of r²SCAN+rVV10's value), and agree on the sign.", "binding_energy": "The 4 functionals span 0.66 eV (18% of r²SCAN+rVV10's value), and agree on the sign.", "top_over_the_free_atom": "The 4 functionals span 1.49 eV (60% of r²SCAN+rVV10's value), and agree on the sign."}, "rates": {"about": "log₁₀ of the passages a second of an atom at the upper landing, by Arrhenius's law with an assumed, and not calculated, attempt frequency of 10¹³ per second. It leaves out getting away on the far side, and the atom's leaving by easier ways.", "at_100_C": {"r²SCAN+rVV10": -2.1, "HSE06+rVV10": 6.1, "rev-vdW-DF2": -8.5, "RPBE": -12.5, "spread_in_decades": 18.6}, "at_400_C": {"r²SCAN+rVV10": 4.6, "HSE06+rVV10": 9.2, "rev-vdW-DF2": 1.1, "RPBE": -1.2, "spread_in_decades": 10.3}}, "landing_from_above": {"height_A": 1.57, "nearest_neighbours_A": {"Mo": [2.6, 2.6, 2.63]}, "guest_hirshfeld_moment_muB": 0.1, "guest_bader_charge_e": 0.03, "largest_move_of_a_sheet_atom_A": 0.6, "cell_moment_muB": {"r²SCAN+rVV10": 1.0, "HSE06+rVV10": 1.0, "rev-vdW-DF2": 1.0, "RPBE": 1.0}, "highest_filled_and_lowest_empty_level_from_the_upper_vacuum_eV": {"r²SCAN+rVV10": [-5.67, -5.32], "HSE06+rVV10": [-6.0, -5.22]}}, "landing_from_below": {"height_A": -2.56, "nearest_neighbours_A": {"S": [2.25, 2.26, 2.26], "Mo": [2.57]}, "guest_hirshfeld_moment_muB": 0.02, "guest_bader_charge_e": 0.57, "largest_move_of_a_sheet_atom_A": 0.51, "cell_moment_muB": {"r²SCAN+rVV10": 1.0, "HSE06+rVV10": 1.0, "rev-vdW-DF2": 1.0, "RPBE": 1.0}, "highest_filled_and_lowest_empty_level_from_the_upper_vacuum_eV": {"r²SCAN+rVV10": [-5.82, -5.28], "HSE06+rVV10": [-6.15, -5.25]}}, "top_of_the_path": {"height_A": 0.0, "nearest_neighbours_A": {"S": [2.06, 2.36, 2.36], "Mo": [2.49, 2.56, 2.69]}, "guest_hirshfeld_moment_muB": 0.01, "guest_bader_charge_e": 0.33, "sheet_bonds_opened": ["Mo–S from 2.34 to 3.72 Å"], "sheet_bonds_made": ["Mo–S from 3.96 to 2.56 Å", "Mo–S from 3.90 to 2.56 Å"], "largest_move_of_a_sheet_atom_A": 1.29, "cell_moment_muB": {"r²SCAN+rVV10": 1.0, "HSE06+rVV10": 1.0, "rev-vdW-DF2": 1.0, "RPBE": 1.0}, "highest_filled_and_lowest_empty_level_from_the_upper_vacuum_eV": {"r²SCAN+rVV10": [-5.8, -5.43], "HSE06+rVV10": [-6.14, -5.39]}, "energy_of_bending_the_sheet_alone_eV": 1.58}, "path": {"about": "From above to below, in r²SCAN+rVV10, without the finer mesh. Energies count from the landing from above, and the images' include the smearing's entropy.", "steps": [{"minimum_eV": 0.0, "height_A": 1.57, "nearest_neighbours_A": {"Mo": [2.6, 2.6, 2.63]}}, {"hop": "climbed", "top_eV": 1.03, "images_height_A": [1.57, 1.76, 1.52, 1.26, 1.15, 1.06, 0.88], "images_eV": [0.0, 0.25, 0.48, 0.54, 0.47, 1.03, 0.81], "images_cell_moment_muB": [1.0, 1.0, 1.0, 3.0, 3.0, 3.0, 1.0], "its_dips_relaxed": [{"minimum_eV": 0.37, "height_A": 1.17, "nearest_neighbours_A": {"S": [2.23, 2.23, 2.29], "Mo": [2.63, 2.63, 2.73]}}]}, {"minimum_eV": 0.81, "height_A": 0.88, "nearest_neighbours_A": {"S": [2.17, 2.18, 2.43], "Mo": [2.65, 2.69, 2.83]}}, {"hop": "climbed", "top_eV": 1.07, "images_height_A": [0.88, 0.61, 0.2, 0.0, -0.41, -0.73, -1.03], "images_eV": [0.81, 0.85, 1.02, 1.07, 1.0, 0.85, 0.81], "images_cell_moment_muB": [1.0, 1.0, 1.0, 1.0, 1.0, 1.0, 1.0]}, {"minimum_eV": 0.81, "height_A": -1.03, "nearest_neighbours_A": {"S": [2.17, 2.18, 2.44], "Mo": [2.64, 2.69, 2.83]}}, {"hop": "climbed", "top_eV": 1.02, "images_height_A": [-1.03, -1.29, -1.38, -1.3, -1.41, -1.61, -1.83, -1.73, -1.64], "images_eV": [0.81, 1.02, 0.77, 0.65, 0.73, 0.47, 0.26, 0.17, 0.0], "images_cell_moment_muB": [1.0, 1.0, 3.0, 1.0, 1.0, 1.0, 1.0, 1.0, 1.0], "its_dips_relaxed": [{"minimum_eV": 0.37, "height_A": -1.33, "nearest_neighbours_A": {"S": [2.23, 2.23, 2.29], "Mo": [2.63, 2.63, 2.74]}}]}, {"minimum_eV": 0.0, "height_A": -1.64, "nearest_neighbours_A": {"Mo": [2.61, 2.61, 2.62]}}, {"hop": "climbed", "top_eV": 0.82, "images_height_A": [-1.64, -1.78, -1.61, -1.32, -1.49, -1.87, -2.02], "images_eV": [0.0, 0.25, 0.45, 0.4, 0.43, 0.82, 0.7], "images_cell_moment_muB": [1.0, 1.0, 1.0, 3.0, 3.0, 3.0, 3.0]}, {"minimum_eV": 0.7, "height_A": -2.02, "nearest_neighbours_A": {"S": [2.17, 2.18, 2.18], "Mo": [2.85, 2.85, 2.87]}}, {"hop": "climbed", "top_eV": 1.0, "images_height_A": [-2.02, -2.38, -2.57, -2.6, -2.56], "images_eV": [0.7, 0.85, 1.01, 0.88, 0.69], "images_cell_moment_muB": [3.0, 3.0, 1.0, 1.0, 1.0]}, {"minimum_eV": 0.69, "height_A": -2.56, "nearest_neighbours_A": {"S": [2.25, 2.26, 2.26], "Mo": [2.57]}}], "crosses_this_far_from_the_axis_A": 1.9, "higher_paths_tops_eV": [1.93]}, "structures": {"about": "Cartesian positions in Å, from r²SCAN+rVV10, of the guest and of 24 of the sheet's atoms about its way.", "cell": [[15.132, 8.737, 0.0], [-15.132, 8.737, 0.0], [0.0, 0.0, 17.0]], "empty": ["Mo 3.39 -1.95 -0.01", "Mo 1.92 1.11 -0.10", "S 3.41 0.02 1.49", "S 3.48 -0.01 -1.54", "Mo -1.92 1.11 -0.10", "S 0.00 0.00 -0.84", "Mo -3.39 3.94 0.00", "S -1.72 2.94 1.49", "S -1.73 3.02 -1.54", "Mo 0.00 3.91 -0.01", "S 1.72 2.94 1.49", "S 1.73 3.02 -1.54", "S 0.00 5.83 1.49", "S 0.00 5.84 -1.50", "Mo 3.39 3.94 0.00", "Mo -3.39 -1.95 -0.01", "S -1.69 -2.96 1.49", "S -1.75 -3.01 -1.54", "Mo 0.00 -2.22 -0.10", "S 1.69 -2.96 1.49", "S 1.75 -3.01 -1.54", "Mo -5.11 0.97 -0.01", "S -3.41 0.02 1.48", "S -3.48 -0.01 -1.54"], "landing_from_above": ["Cu 0.00 0.08 1.62", "Mo 3.36 -1.94 -0.01", "Mo 1.77 0.99 -0.06", "S 3.36 -0.01 1.48", "S 3.41 -0.01 -1.54", "Mo -1.77 0.99 -0.06", "S 0.00 0.01 -1.44", "Mo -3.37 3.89 0.00", "S -1.68 2.88 1.48", "S -1.69 2.94 -1.52", "Mo 0.00 3.88 0.00", "S 1.68 2.88 1.48", "S 1.69 2.94 -1.52", "S 0.00 5.82 1.50", "S 0.00 5.83 -1.49", "Mo 3.37 3.89 0.00", "Mo -3.36 -1.94 -0.01", "S -1.67 -2.88 1.49", "S -1.68 -2.93 -1.52", "Mo 0.00 -1.98 -0.01", "S 1.67 -2.88 1.49", "S 1.68 -2.93 -1.52", "Mo -5.06 0.96 -0.01", "S -3.36 -0.01 1.48", "S -3.41 -0.01 -1.54"], "landing_from_below": ["Cu -1.64 0.95 -2.54", "Mo 3.38 -1.95 0.00", "Mo 1.81 1.07 -0.08", "S 3.36 0.01 1.48", "S 3.43 -0.02 -1.53", "Mo -1.79 1.03 0.03", "S 0.02 -0.01 -1.35", "Mo -3.38 3.91 0.00", "S -1.67 2.94 1.50", "S -1.69 2.98 -1.55", "Mo 0.02 3.90 0.00", "S 1.69 2.92 1.48", "S 1.71 2.98 -1.54", "S 0.01 5.84 1.50", "S 0.01 5.85 -1.49", "Mo 3.37 3.92 -0.01", "Mo -3.37 -1.97 0.00", "S -1.69 -2.93 1.48", "S -1.73 -2.97 -1.54", "Mo -0.02 -2.10 -0.08", "S 1.67 -2.91 1.48", "S 1.73 -2.96 -1.53", "Mo -5.07 0.97 0.00", "S -3.38 -0.02 1.50", "S -3.42 -0.03 -1.55"], "top_of_the_path": ["Cu -0.51 1.78 -0.02", "Mo 3.41 -1.99 -0.02", "Mo 2.08 1.07 -0.02", "S 3.50 -0.04 1.53", "S 3.50 -0.04 -1.57", "Mo -3.06 1.71 -0.02", "S 0.14 -0.18 -0.02", "Mo -3.29 4.28 -0.02", "S -1.67 3.18 1.49", "S -1.67 3.18 -1.53", "Mo 0.11 4.20 -0.02", "S 1.76 3.06 1.48", "S 1.76 3.06 -1.52", "S 0.06 6.03 1.51", "S 0.06 6.03 -1.55", "Mo 3.41 3.96 -0.02", "Mo -3.49 -2.08 -0.02", "S -1.77 -3.01 1.49", "S -1.77 -3.01 -1.53", "Mo 0.08 -2.44 -0.02", "S 1.80 -3.06 1.53", "S 1.80 -3.06 -1.57", "Mo -5.39 0.68 -0.02", "S -3.61 -0.11 1.49", "S -3.61 -0.11 -1.53"]}, "run_times": ["relaxation with r²SCAN+rVV10 in our DFT code (3 atoms): 6 s on 8 vCPUs (AMD EPYC).", "starting structures, relaxed by the learned potential PET-MAD-S 1.6 (80 atoms): 43 s on 4 vCPUs (AMD EPYC).", "r²SCAN+rVV10 relaxations in our DFT code, with searches for lower electronic states, 27 runs (80 to 81 atoms): 249 to 1,289 s each on 16 vCPUs (AMD EPYC).", "a search for resting places and paths, by the learned potential PET-MAD-S 1.6 (81 atoms): 1,314 s on 8 vCPUs (AMD EPYC).", "r²SCAN+rVV10 climbing elastic band in our DFT code, with a search for lower electronic states at its top, 6 runs (81 atoms): 937 to 2,962 s each on 16 vCPUs (AMD EPYC).", "single points in our DFT code, with searches for lower electronic states, by r²SCAN+rVV10, rev-vdW-DF2, RPBE, 5 runs (1 to 81 atoms): 31 to 2,835 s each on 16 vCPUs (AMD EPYC, Intel Xeon).", "HSE06+rVV10 single point in our DFT code, started from r²SCAN+rVV10's, with searches for lower electronic states, 4 runs (1 to 81 atoms): 22 to 89 s each on one H200.", "HSE06+rVV10 single point in our DFT code, started from r²SCAN+rVV10's, with searches for lower electronic states (81 atoms): 2,062 s on 16 vCPUs (Intel Xeon).", "single points in our DFT code, with searches for lower electronic states, by r²SCAN+rVV10 (80 atoms): 802 s on 16 vCPUs (AMD EPYC).", "r²SCAN+rVV10 relaxation of the solid metal in our DFT code (1 atoms): 8 s on 8 vCPUs (AMD EPYC)."]}